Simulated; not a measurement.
{"formula": "CaYAl3O7", "space_group": "Cmm2", "property": "refractive index and optical absorption", "method": {"name": "r²SCAN by independent particles, moved to HSE06's gap, without excitons, local fields, phonons or spin–orbit coupling", "program": "dft", "known_error": "In our tests on 54 crystals with direct gaps over 1.2 eV, it missed the refractive index measured below the gap by 3% on average, while Abbe numbers were about a quarter too high, and absorption near the edge was often only half the measured."}, "notes": ["The remaining notes are on the crystal's structure and ground state.", "The gap in r²SCAN is typically 20 to 30% too narrow, by our tests."], "values": {"refractive_index_at_long_wavelengths": 1.71, "electronic_permittivity": 2.93, "refractive_index_at_589_nm": 1.73, "refractive_index_at_589_nm_by_polarisation": {"along a": 1.75, "along b": 1.72, "along c": 1.72}, "birefringence_at_long_wavelengths": 0.023, "birefringence_at_589_nm": 0.024, "abbe_number": 55, "onset_of_direct_absorption_at_1_per_μm_eV": 6.21, "onset_above_band_gap_eV": 0.27, "onset_of_direct_absorption_at_10_per_μm_eV": 7.0, "direct_absorption_at_589_nm_per_μm": 0, "efficiency_of_an_ideal_solar_cell_0.5_μm_thick_by_direct_absorption_percent": 0.0}, "structure": {"cell": {"a": 10.866, "b": 10.878, "c": 5.042}, "sites": [["Ca", "4e", 0, 0.1599, 0], ["Y", "4d", 0.3391, 0, 0.0316], ["Al", "4c", 0.25, 0.25, 0.516], ["Al", "4d", 0.146, 0, 0.4729], ["Al", "4e", 0, 0.3562, 0.5596], ["O", "2a", 0, 0, 0.3347], ["O", "2b", 0, 0.5, 0.7177], ["O", "4d", 0.1529, 0, 0.8146], ["O", "4e", 0, 0.3688, 0.2163], ["O", "8f", 0.1248, 0.2863, 0.7169], ["O", "8f", 0.2214, 0.1225, 0.3118]], "relaxed_in": "r²SCAN", "starting_structure": "a calculated one from the Alexandria database"}, "ground_state": {"method": "r²SCAN", "program": "dft", "energy_above_hull_meV_per_atom": 34, "magnetic_order": "none"}, "notes_on_the_results": {"notes": ["Every transition is moved up by 1.00 eV, which makes the least direct gap 6.12 eV, as in HSE06. The band gap in HSE06 is 5.94 eV, and without phonons nothing is absorbed between the two.", "The transition across r²SCAN's least direct gap, at Γ, is allowed: its Kane energy 2|p|²/m is 1.45 eV, as a mean over polarisations (0.00 along a, 4.4 along b and 0.00 along c).", "Some polarisation reaches 1 per μm at 6.13 eV, and at 6.50 eV all of them do, a spread of 0.37 eV. By axis, it is first reached at 6.31 eV along a, 6.13 eV along b and 6.50 eV along c.", "Up to 13 eV, the mean ε₂, smoothed by 0.1 eV, has a peak of 4.4 at 9.3 eV.", "The onsets share the error of HSE06's gap. In our tests on crystals other than halides to which it gave 4 to 6 eV, HSE06 missed 14 measured band gaps by 0.4 eV on average, nearly always too narrow, and 28 edges of absorption by as much, either way."]}, "run_times": {"this_property": ["HSE06 single point (24 atoms, 16 k-points): 14 s on 16 vCPUs (AMD EPYC).", "r²SCAN single point with independent-particle optics (24 atoms, 54 k-points, 159 bands, k·p interpolation between the k-points): 97 s on 4 vCPUs (AMD EPYC).", "r²SCAN single point with independent-particle optics (24 atoms, 54 k-points, 1 k-point for the optics, 64 empty bands): 34 s on 4 vCPUs (AMD EPYC).", "Together these used 12 vCPU-minutes."]}}